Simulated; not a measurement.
{"formula": "Sr2InTaO6", "space_group": "I4/m", "property": "Seebeck coefficient against doping and temperature", "of": {"carriers": "holes"}, "method": {"name": "Boltzmann equation at a constant relaxation time, on HSE06's bands with spin–orbit coupling, as our own script fitted them to its levels and r²SCAN's", "program": "The DFT code and BoltzTraP2 26.3.1", "known_error": "In our only tests with gaps over 1 eV in r²SCAN, on three oxides and TiCoSb, whose gaps reach 2.2 eV, it fell short of all 14 measured coefficients, typically by a third."}, "notes": ["BoltzTraP2 interpolated the bands from 271 k-points that symmetry leaves distinct, and misses further points near the edges by about 2 meV.", "Each mass is that of one parabolic band with as many holes and the same conductivity or Seebeck coefficient.", "The values without an axis are for grains of all orientations side by side.", "While one sign of carrier conducts, the coefficient depends on how the relaxation time changes with energy, and not on its length. The second set of values has scattering in proportion to the density of states, which in doped crystals missed measurements by more, nearly always falling short, and sometimes had the wrong sign.", "Doping only moves the Fermi level in the static crystal's bands, which is crude at 10²¹ per cm³. Phonon drag and polarons are left out, and whether the crystal can be so doped or so heated isn't calculated.", "The remaining notes are on the crystal's structure and ground state.", "A real form can lie above another if it is made at high pressure or temperature. DFT can also misrank two forms, as r²SCAN puts rutile above anatase, and hcp Co above bcc.", "In a wide-gap oxide of Ti, V, Nb, Ta, Mo or W, the gap in r²SCAN is typically 0 to 15% below the measured edge of absorption, by our tests."], "caution": "Some of these results are doubtful; see the notes after them.", "values": {"net_doping_per_cm3": [1e+18, 1e+19, 1e+20, 1e+21], "seebeck_coefficient_microvolt_per_K": {"300 K": [779, 581, 383, 190], "600 K": [849, 651, 453, 256], "900 K": [893, 695, 496, 299]}, "seebeck_coefficient_with_scattering_by_density_of_states_microvolt_per_K": {"300 K": [717, 519, 323, 138], "600 K": [810, 612, 414, 221], "900 K": [869, 671, 473, 278]}, "seebeck_coefficient_by_axis_microvolt_per_K": {"a": {"300 K": [777, 579, 381, 188], "600 K": [849, 651, 452, 256], "900 K": [892, 694, 496, 299]}, "c": {"300 K": [782, 583, 386, 193], "600 K": [850, 651, 453, 256], "900 K": [894, 695, 497, 300]}}, "conductivity_over_relaxation_time_1e18_per_ohm_m_s": {"300 K": [0.012, 0.12, 1.2, 11], "600 K": [0.0078, 0.078, 0.78, 7.4], "900 K": [0.006, 0.06, 0.6, 5.8]}, "conductivity_over_relaxation_time_by_axis_1e18_per_ohm_m_s": {"a": {"300 K": [0.01, 0.1, 1.0, 9.4], "600 K": [0.0067, 0.067, 0.66, 6.3], "900 K": [0.0051, 0.051, 0.51, 4.9]}, "c": {"300 K": [0.015, 0.15, 1.5, 14], "600 K": [0.01, 0.1, 1.0, 9.6], "900 K": [0.0078, 0.078, 0.78, 7.6]}}, "fermi_level_below_the_valence_band_top_eV": {"300 K": [-0.17, -0.11, -0.05, 0.02], "600 K": [-0.41, -0.29, -0.17, -0.04], "900 K": [-0.66, -0.48, -0.3, -0.12]}, "conductivity_mass_in_electron_masses": {"300 K": [2.4, 2.4, 2.4, 2.6], "600 K": [3.6, 3.6, 3.6, 3.8], "900 K": [4.7, 4.7, 4.7, 4.9]}, "seebeck_mass_in_electron_masses": {"300 K": [9.1, 9.1, 9.1, 8.8], "600 K": [7.9, 7.9, 7.9, 7.7], "900 K": [7.3, 7.3, 7.3, 7.3]}, "highest_power_factor_over_relaxation_time_1e10_W_per_m_K2_s": {"300 K": 40, "600 K": 49, "900 K": 52}, "doping_at_that_power_factor_per_cm3": {"300 K": 1e+21, "600 K": 1e+21, "900 K": 1e+21}, "seebeck_coefficient_at_that_power_factor_microvolt_per_K": {"300 K": 190, "600 K": 256, "900 K": 299}, "gap_of_these_bands_eV": 5.89}, "structure": {"cell": {"a": 5.707, "c": 8.248}, "sites": [["Sr", "4d", 0, 0.5, 0.25], ["In", "2a", 0, 0, 0], ["Ta", "2b", 0, 0, 0.5], ["O", "4e", 0, 0, 0.2596], ["O", "8h", 0.2063, 0.3144, 0]], "relaxed_in": "r²SCAN", "starting_structure": "a calculated one from the Materials Project"}, "ground_state": {"method": "r²SCAN", "program": "dft", "energy_above_hull_meV_per_atom": 7, "magnetic_order": "none"}, "notes_on_the_results": {"notes": ["The bands are r²SCAN's, corrected by a fit to HSE06's own levels at 74 k-points. Near the edges the fit misses a point that is left out of it by about 12 meV, on average.", "The bands have a gap of 5.89 eV, against a gap of 4.81 eV in r²SCAN with spin–orbit coupling.", "Within 0.3 eV of their top, the valence bands have maxima at the zone-boundary point k = (0.5, 0, 0.5) (4 valleys), at the zone-boundary point k = (0.5, 0.5, 0) (2 valleys, 0.01 eV lower), at Γ (one valley, 0.04 eV lower), at the zone-boundary point k = (0.5, 0, 0.5) (4 valleys, 0.15 eV lower) and further off at other points. Here k is in the reciprocal axes of the conventional cell. Near the conduction band's bottom the fit misses one of HSE06's own levels by 85 meV. Valleys with a barrier of under 15 meV between them count as one.", "The highest power factor is sought among the dopings of 10¹⁷ to 10²¹ per cm³ that give the coefficient the carriers' own sign, and leave the Fermi level within 0.5 eV of the gap. At 300, 600 and 900 K it is still rising at one of those limits.", "The remaining notes are on the crystal's structure and ground state.", "The crystal lies 7 meV per atom above another structure of this formula, a measured one (COD 1544359) in space group P2_1/c."]}, "run_times": {"this_property": ["r²SCAN+SOC single point with band energies, 5 runs (10 atoms, 4×4×4 k-mesh): from 7 s (bands at 14 k-points) to 13 s (bands at 90 k-points) on 16 vCPUs (AMD EPYC), summing to 56 s.", "r²SCAN+SOC single point with band energies, 2 runs (10 atoms, 4×4×4 k-mesh): 7 s (bands at 6 k-points) and 8 s (bands at 5 k-points) on 4 vCPUs (AMD EPYC).", "Gaussian-process model of a hybrid's correction to the bands, 4 runs: 1 to 3 s each on 4 vCPUs (Intel Xeon), summing to 8 s.", "HSE06+SOC single point with band energies, 3 runs (10 atoms, 3×3×3 k-mesh, light settings): from 30 s (bands at 20 k-points) to 65 s (bands at 28 k-points) on 16 vCPUs (AMD EPYC), summing to 2.2 min.", "BoltzTraP2, band interpolation and Boltzmann transport (10 atoms, 13 bands, 271 irreducible k-points): 8 s on 4 vCPUs (Intel Xeon).", "BoltzTraP2, band interpolation and search for valleys (10 atoms, 13 bands, 271 irreducible k-points): 5 s on 4 vCPUs (Intel Xeon).", "Together these used 52 vCPU-minutes."]}}